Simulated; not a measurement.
{"material": "amorphous Ga₀.₅Ge₀.₅O₁.₅N₀.₁₇ on 4H-SiC", "family": "amorphous insulators on GaN and silicon carbide", "design": {"channel": "4H-SiC", "host": "Ge", "guest": "Ga", "share": 0.5, "nitrogen": 0.1}, "what": "one cell of amorphous Ga₀.₅Ge₀.₅O₁.₅N₀.₁₇", "formula": "Ga22Ge22N8O65", "method": "Quenched from the melt with the learned potential PET-MAD, which also gave the vibrations, and relaxed with its cell in r²SCAN (our DFT code). The gap with vibrations is from one snapshot, so its difference from the gap at rest is noisy. A gap is at Γ. It passes over one filled level for every 20 anions, and up to as many empty ones that are spread over fewer than ten atoms. The optical permittivity is from r²SCAN in VASP.", "check_against_measurements": {"summary": "Barriers for holes were compared with 18 photoemission values from three groups, mostly of simple oxides on GaN. A change of insulator within one group's values was 0.63 eV off, against 1.03 eV for predicting no change, but among the metal oxides alone it was hardly better than predicting no change. Barriers for electrons failed the same check (1.6 eV off, no better than no change), and oxynitrides, the interface's own dipole and the other properties are unchecked.", "properties": {"barrier for holes": {"bar": "missed, with an error in a change of 0.63 eV, where 0.5 was allowed and predicting no change gives 1.03", "least_change_taken_as_resolved": "0.65 eV"}}, "failed": {"barrier for electrons": "an error in a change of 1.63 eV, against a bar of 0.50 and 1.60 for predicting no change"}}, "caveats": ["By our own rule, a cell is partly crystallised if its cations' strongest Bragg peak is over half a perfect crystal's. Glassy ones have 0.15 to 0.4 of it, and some lie between.", "The hybrid's gaps of these glasses can miss those of real films by about 2 eV either way. Silica's is 9.9 eV against a measured 8.9 (Afanas'ev and Stesmans, 2000), and MgO's barriers on GaN are 2.3 eV for holes and 0.1 for electrons, against a measured 1.2 and 2.8 (Supardan and colleagues, 2019)."], "caution": "Some of these results are doubtful; see the notes after them.", "quench_ps": 14.7, "partly_crystallised": false, "density_g_cm3": 4.461, "optical_permittivity_zz": 3.278, "gap_ev": {"r2scan": 2.507, "hse06": 3.616, "dielectric_dependent_pbe0": 4.915, "dielectric_dependent_pbe0_with_vibrations": 4.679}, "cations": {"Ga": {"anions_around": 4.273, "median_bond_angstrom": 1.893}, "Ge": {"anions_around": 4.182, "median_bond_angstrom": 1.768}}, "largest_force_left_ev_angstrom": 0.026, "structure_from_learned_potential": {"lattice_angstrom": [[11.712, 0.0, 0.0], [0.0, 11.712, 0.0], [0.0, 0.0, 11.712]], "sites_fractional": [["Ga", 0.2105, 0.7044, 0.4432], ["O", 0.4579, 0.5285, 0.6329], ["Ga", 0.3853, 0.5915, 0.2463], ["O", 0.6572, 0.3331, 0.4179], ["O", 0.1516, 0.8297, 0.1804], ["O", 0.6907, 0.548, 0.6833], ["O", 0.413, 0.8972, 0.2166], ["Ge", 0.3453, 0.3628, 0.0986], ["O", 0.2453, 0.3626, 0.4683], ["Ga", 0.3238, 0.6746, 0.7201], ["O", 0.9556, 0.4815, 0.6051], ["O", 0.5844, 0.29, 0.6617], ["O", 0.4818, 0.7015, 0.7906], ["N", 0.0881, 0.6222, 0.0494], ["Ge", 0.9098, 0.1194, 0.0876], ["O", 0.8329, 0.3004, 0.6793], ["O", 0.8924, 0.0876, 0.2284], ["O", 0.3205, 0.6687, 0.5551], ["O", 0.0866, 0.2257, 0.2715], ["O", 0.0177, 0.956, 0.3811], ["O", 0.4158, 0.1425, 0.8623], ["O", 0.8681, 0.2485, 0.0339], ["O", 0.5988, 0.6623, 0.5011], ["O", 0.6022, 0.1018, 0.5059], ["O", 0.0476, 0.4717, 0.3463], ["Ga", 0.3043, 0.8481, 0.1094], ["Ge", 0.4148, 0.1561, 0.0103], ["O", 0.4534, 0.9095, 0.5158], ["Ga", 0.5478, 0.9372, 0.1366], ["Ga", 0.5889, 0.393, 0.9636], ["Ge", 0.46, 0.5993, 0.4923], ["O", 0.8582, 0.3633, 0.248], ["Ge", 0.2997, 0.1679, 0.7706], ["O", 0.0561, 0.4389, 0.8771], ["O", 0.7827, 0.9643, 0.4137], ["O", 0.8356, 0.7524, 0.0352], ["Ge", 0.5867, 0.2023, 0.3948], ["Ge", 0.7037, 0.259, 0.7439], ["O", 0.4692, 0.3008, 0.0225], ["O", 0.8735, 0.4959, 0.0302], ["O", 0.6551, 0.4202, 0.0985], ["Ga", 0.2126, 0.408, 0.8367], ["Ga", 0.0935, 0.6909, 0.8923], ["O", 0.6714, 0.6057, 0.9079], ["Ge", 0.1645, 0.6755, 0.1702], ["O", 0.5014, 0.9378, 0.7663], ["N", 0.2868, 0.2124, 0.0796], ["O", 0.0729, 0.6883, 0.6959], ["Ge", 0.9777, 0.7459, 0.598], ["N", 0.2479, 0.6203, 0.8508], ["Ga", 0.0165, 0.5323, 0.7354], ["O", 0.9473, 0.6258, 0.8525], ["O", 0.9075, 0.3032, 0.446], ["Ga", 0.8412, 0.0386, 0.8449], ["Ga", 0.7472, 0.872, 0.01], ["Ge", 0.3624, 0.3662, 0.3745], ["Ge", 0.0172, 0.3583, 0.2599], ["Ga", 0.9676, 0.5378, 0.4614], ["Ga", 0.6518, 0.9615, 0.7367], ["N", 0.3169, 0.6852, 0.1217], ["O", 0.0626, 0.3823, 0.118], ["Ge", 0.6287, 0.9556, 0.48], ["Ga", 0.3218, 0.5867, 0.9929], ["Ga", 0.468, 0.3833, 0.6976], ["O", 0.0836, 0.2538, 0.6123], ["O", 0.3225, 0.0891, 0.6453], ["O", 0.5812, 0.8443, 0.0054], ["O", 0.2583, 0.8547, 0.3992], ["O", 0.2904, 0.8418, 0.7236], ["O", 0.5084, 0.4642, 0.8388], ["O", 0.0497, 0.687, 0.4708], ["N", 0.3215, 0.318, 0.7109], ["O", 0.8496, 0.013, 0.0015], ["O", 0.2019, 0.043, 0.8322], ["O", 0.4208, 0.5006, 0.1098], ["O", 0.0971, 0.8456, 0.8943], ["O", 0.2207, 0.0373, 0.2275], ["Ge", 0.9196, 0.9816, 0.4865], ["O", 0.1839, 0.2456, 0.8486], ["Ge", 0.229, 0.8975, 0.856], ["Ge", 0.9356, 0.2495, 0.5844], ["Ge", 0.0239, 0.486, 0.018], ["O", 0.2105, 0.6223, 0.3066], ["O", 0.4306, 0.7088, 0.3629], ["Ge", 0.171, 0.1604, 0.1641], ["Ge", 0.7298, 0.6028, 0.547], ["O", 0.7151, 0.107, 0.7652], ["O", 0.5148, 0.0718, 0.0707], ["O", 0.5743, 0.905, 0.3494], ["O", 0.754, 0.9046, 0.8428], ["O", 0.9653, 0.8932, 0.5999], ["O", 0.063, 0.1171, 0.0528], ["O", 0.4418, 0.2391, 0.3861], ["O", 0.8352, 0.7054, 0.5819], ["O", 0.6962, 0.3168, 0.879], ["Ga", 0.8196, 0.6288, 0.9494], ["Ga", 0.3877, 0.9508, 0.6511], ["O", 0.2914, 0.3697, 0.2419], ["N", 0.8049, 0.5323, 0.4284], ["Ge", 0.5881, 0.5876, 0.7866], ["N", 0.3404, 0.8854, 0.9602], ["Ga", 0.0844, 0.1343, 0.8916], ["O", 0.9007, 0.1056, 0.5629], ["Ga", 0.7961, 0.3704, 0.0944], ["Ga", 0.1476, 0.9302, 0.3093], ["Ge", 0.7922, 0.3845, 0.39], ["Ga", 0.4775, 0.8381, 0.8897], ["N", 0.4351, 0.5006, 0.3749], ["O", 0.2662, 0.4336, 0.9853], ["O", 0.6469, 0.1401, 0.2755], ["O", 0.6804, 0.8946, 0.6022], ["Ga", 0.7554, 0.0281, 0.2677], ["O", 0.1659, 0.4697, 0.6894], ["O", 0.9616, 0.1187, 0.8066], ["Ge", 0.2023, 0.3472, 0.608], ["Ge", 0.4246, 0.8587, 0.3714], ["O", 0.7019, 0.9307, 0.1591]]}, "structure_after_r2scan": {"lattice_angstrom": [[11.427, 0.234, 0.175], [0.234, 12.191, -0.231], [0.175, -0.231, 11.458]], "sites_fractional": [["Ga", 0.1993, 0.7142, 0.4455], ["O", 0.4367, 0.5278, 0.6287], ["Ga", 0.3985, 0.589, 0.2374], ["O", 0.6559, 0.3286, 0.4245], ["O", 0.1562, 0.8193, 0.1803], ["O", 0.6875, 0.5405, 0.6896], ["O", 0.4125, 0.8834, 0.2134], ["Ge", 0.3457, 0.3575, 0.0859], ["O", 0.2429, 0.3794, 0.4596], ["Ga", 0.325, 0.668, 0.7179], ["O", 0.9541, 0.4936, 0.604], ["O", 0.5882, 0.2995, 0.6745], ["O", 0.4881, 0.6993, 0.792], ["N", 0.0797, 0.6182, 0.0596], ["Ge", 0.9142, 0.1221, 0.0879], ["O", 0.8415, 0.2979, 0.6937], ["O", 0.902, 0.0929, 0.2321], ["O", 0.3154, 0.674, 0.5493], ["O", 0.0976, 0.2332, 0.2749], ["O", 0.0117, 0.9363, 0.3788], ["O", 0.4299, 0.1461, 0.8534], ["O", 0.8631, 0.2412, 0.0296], ["O", 0.5881, 0.6631, 0.5191], ["O", 0.5764, 0.1112, 0.4945], ["O", 0.0489, 0.4752, 0.3388], ["Ga", 0.3116, 0.8232, 0.1074], ["Ge", 0.4262, 0.1535, 0.007], ["O", 0.456, 0.9038, 0.5165], ["Ga", 0.55, 0.9335, 0.1404], ["Ga", 0.5774, 0.4164, 0.9919], ["Ge", 0.4544, 0.601, 0.4889], ["O", 0.8613, 0.3584, 0.2495], ["Ge", 0.3158, 0.1703, 0.7581], ["O", 0.0496, 0.4331, 0.8786], ["O", 0.7762, 0.975, 0.4101], ["O", 0.8406, 0.7566, 0.0289], ["Ge", 0.5831, 0.2083, 0.3852], ["Ge", 0.7058, 0.2722, 0.7627], ["O", 0.4804, 0.2912, 0.0238], ["O", 0.8695, 0.4967, 0.0418], ["O", 0.6539, 0.4184, 0.1276], ["Ga", 0.2006, 0.3839, 0.8339], ["Ga", 0.0887, 0.6915, 0.9067], ["O", 0.6659, 0.5936, 0.9307], ["Ge", 0.1657, 0.6688, 0.1745], ["O", 0.4972, 0.9337, 0.7714], ["N", 0.2936, 0.2116, 0.0822], ["O", 0.0637, 0.6938, 0.6929], ["Ge", 0.961, 0.7493, 0.6012], ["N", 0.2442, 0.6284, 0.8519], ["Ga", 0.0215, 0.5419, 0.7328], ["O", 0.9486, 0.6217, 0.8598], ["O", 0.9095, 0.3062, 0.4514], ["Ga", 0.8431, 0.0472, 0.8453], ["Ga", 0.7566, 0.8779, 0.0026], ["Ge", 0.3635, 0.3808, 0.3617], ["Ge", 0.0217, 0.3588, 0.2584], ["Ga", 0.9645, 0.5425, 0.4582], ["Ga", 0.6423, 0.9862, 0.7468], ["N", 0.3212, 0.6658, 0.1167], ["O", 0.0639, 0.3765, 0.1116], ["Ge", 0.6162, 0.9697, 0.4768], ["Ga", 0.3303, 0.5724, 0.9752], ["Ga", 0.4647, 0.3946, 0.6999], ["O", 0.0904, 0.2547, 0.6045], ["O", 0.3247, 0.0785, 0.6395], ["O", 0.59, 0.8389, 0.0052], ["O", 0.2576, 0.8533, 0.4002], ["O", 0.2881, 0.8327, 0.7216], ["O", 0.4952, 0.4761, 0.8452], ["O", 0.0348, 0.6916, 0.4667], ["N", 0.3256, 0.312, 0.7002], ["O", 0.8648, 0.014, 0.0002], ["O", 0.2142, 0.026, 0.8416], ["O", 0.4391, 0.49, 0.0783], ["O", 0.0894, 0.8405, 0.905], ["O", 0.2185, 0.0341, 0.2262], ["Ge", 0.912, 0.9788, 0.4878], ["O", 0.1882, 0.2298, 0.8417], ["Ge", 0.2251, 0.8853, 0.8629], ["Ge", 0.9385, 0.2445, 0.5842], ["Ge", 0.0245, 0.485, 0.0231], ["O", 0.2101, 0.626, 0.3122], ["O", 0.4427, 0.706, 0.3548], ["Ge", 0.1768, 0.1552, 0.164], ["Ge", 0.7236, 0.6014, 0.5549], ["O", 0.709, 0.1245, 0.7858], ["O", 0.5157, 0.0563, 0.0608], ["O", 0.5717, 0.9101, 0.3417], ["O", 0.753, 0.922, 0.8411], ["O", 0.9448, 0.8923, 0.6033], ["O", 0.0704, 0.12, 0.0509], ["O", 0.4376, 0.253, 0.3631], ["O", 0.8162, 0.7086, 0.5934], ["O", 0.6967, 0.3462, 0.8948], ["Ga", 0.8176, 0.6255, 0.9643], ["Ga", 0.3809, 0.9395, 0.6573], ["O", 0.2932, 0.3986, 0.2277], ["N", 0.7977, 0.5278, 0.4311], ["Ge", 0.5892, 0.5849, 0.8026], ["N", 0.3407, 0.868, 0.962], ["Ga", 0.0924, 0.1199, 0.8843], ["O", 0.9072, 0.1072, 0.5561], ["Ga", 0.7963, 0.368, 0.0912], ["Ga", 0.1493, 0.9281, 0.3042], ["Ge", 0.7904, 0.3834, 0.3946], ["Ga", 0.4847, 0.8326, 0.8897], ["N", 0.4432, 0.5038, 0.3659], ["O", 0.2677, 0.426, 0.9734], ["O", 0.6495, 0.1439, 0.2635], ["O", 0.6808, 0.9314, 0.603], ["Ga", 0.7621, 0.0332, 0.2626], ["O", 0.1682, 0.4642, 0.6936], ["O", 0.9689, 0.1122, 0.7966], ["Ge", 0.2043, 0.3478, 0.5995], ["Ge", 0.4267, 0.8502, 0.3694], ["O", 0.7096, 0.9372, 0.1537]]}, "notes_on_the_results": {"known_limit": "Against 12 measured cases on GaN and SiC, ten of this method's conduction edges were within about 0.8 eV, as often high as low. MgO's was about 3 eV too low, and that of an oxide of Al and Ti 1.5 eV too high. So a change in the barrier for electrons between insulators was no better than predicting none. "}, "run_times": ["r²SCAN and HSE06 on the channel's crystal in our DFT code (8 atoms): 8 s on 16 vCPUs (Intel Xeon).", "melt, quench and vibrations of the glass with PET-MAD, 6 runs (117 atoms): 1,190 to 2,198 s each on 4 vCPUs (AMD EPYC, Intel Xeon).", "r²SCAN relaxation of the glass in our DFT code, 6 runs (117 atoms): 355 to 1,028 s each on 16 vCPUs (Intel Xeon).", "levels of the glass in our DFT code, once with HSE06 and twice with dielectric-dependent PBE0, 6 runs (117 atoms): 495 to 1,225 s each on 16 vCPUs (Intel Xeon).", "melt and quench of the insulator on the channel with PET-MAD, 10 runs (291 atoms): 670 to 5,398 s each on 16 vCPUs (AMD EPYC, Intel Xeon).", "r²SCAN relaxation of the stack in our DFT code, 10 runs (387 atoms): 245 to 1,407 s each on 16 vCPUs (Intel Xeon)."]}